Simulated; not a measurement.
{"film": "amorphous In–Ga–Zn oxide (In:Ga:Zn = 2:1:1)", "defect": "one added H", "series": "Added H atoms in amorphous In–Ga–Zn oxide (In:Ga:Zn = 2:1:1), from site to site", "method": "Plane-wave PAW DFT in our DFT code, at the one k-point (¼, ¼, ¼) and at the film's own fixed lattice. r²SCAN found the structures, with the middle of a smooth cutoff at 330 eV in the searches and then at 540 eV. HSE06, DD-PBE0 and HISS are single points at those structures, at 510 eV. DD-PBE0 has 1/ε∞ = 0.267 of exact exchange, by the film's calculated ε∞, and HISS is a double range-separated hybrid. An even number of electrons was relaxed without spin, and then tested for a lower magnetic state in r²SCAN, but in the hybrids only at saddles with a narrow gap. \"HSE06, relaxed\" is no single point, but has each structure converged again in HSE06. At each charge DFT relaxed starting structures about the site, and for a full shell that stayed there a learned potential proposed more. The lowest form at the site was taken, which needn't be the lowest in the cell. Where hops were searched, it then settled, step by step, into any lower minimum that it reaches with its electrons kept, either over less than 0.2 eV or, if that minimum is no hop away, by a way no higher than its lowest hop. Values are for the settled form unless they say otherwise. H was searched throughout one sphere, of radius 3.5 Å about an O, so its forms lie at different places. At +1 it's a hydroxyl. At −1 it was searched as H⁻ on metal, and separately as a hydroxyl beside two electrons that metals trap within 4.2 Å of the H, and a level takes the lower of those in each method unless it says otherwise. That second search mostly began by drawing two metals together as the O between them made way. It had no learned potential, hops or settling, so how fast its form arises is unknown, and charge 0 wasn't started from it. A formation energy has the Fermi level at the conduction edge, counts O from ½O₂ and H from ½H₂ at rest, and has Kumagai and Oba's correction for a charge's images. A level (q/q′) is the Fermi level at which those charges tie. Levels are counted from the same method's conduction edge in the perfect cell, with its atoms at rest, so a negative one is in the gap and a positive one in the band. That edge is at Γ, from a 2×2×2 mesh. Electrons that spread over more than a quarter of the atoms are the band's, and give no value. Atoms' shares and charges, lengths and harmonic wavenumbers are r²SCAN's. A free energy adds the ideal gas and three modes for each atom that comes or goes, and no other change in the film's vibrations or edges. To see whether the glass itself had relaxed, each full shell's form was undone, with any missing O put back in the best of up to 25 holes. A form one hop away wasn't, and may include such a gain. It's the end of one of the lowest few hops, and others may end lower. In, Ga and Zn count as bonded to O within 2.65, 2.35 and 2.5 Å, and to H within 2.45, 2.2 and 2.25. A bond to O is broken or made if it passes that by 0.15 Å on both sides. Coordinates are in Å from the O, the vacant site, the H or the middle of two H.", "film's_making": "The film is modelled by 8 cubic, periodic and stoichiometric cells of 171 atoms, with no surface and no hydrogen of their own. A learned potential cooled each from a melt, at 10 K/ps from 1,900 to 700 K, at no pressure. r²SCAN relaxed the cells to zero pressure, though a cube keeps a shear stress of about 1 GPa, and aged them: it put a vacancy (neutral, and +2) or a proton at each O, or a hydride beside each metal atom, relaxed, undid that and relaxed again, and kept any form that was over 0.04 eV lower with no O–O or metal–metal bond. A wider search can still find lower ones. A sputtered or ALD film isn't made so, and its structure may differ.", "known_errors": "At 34 sites r²SCAN's search was repeated with twice the effort and another seed. Of their 60 forms, 49 kept their energy within 0.05 eV. Seven came out lower, by up to 0.4 eV (about 30% of r²SCAN's gap), and four higher, by up to 0.75. Forms in five compositions were relaxed again in cells eight times as large, in r²SCAN at the lower cutoff and with no new search. Some bare vacancies then gave their electrons to the band, and fell by 0.4 to 1.5 eV (30% of r²SCAN's gap or more), so the small cell can hold forms that a film wouldn't. They were all three neutral ones whose filled level lay within 0.3 eV of the conduction edge, three of 13 from there to 0.7, and seven of nine at +1 within 0.6, but none of 13 deeper forms. With electrons kept at the defect, 39 levels moved by 0.05 eV (root mean square; 4% of that gap), and 81 formation energies by 0.06, but 20 others, in which more than five atoms move over 0.5 Å, by 0.18 (15%). At the same structures, 16 r²SCAN levels differed in VASP by 0.04 eV, and 40 formation energies by 0.07 (root mean squares; 3 and 5% of the gap). From each method's conduction edge, 29 levels lay on average 0.57 eV higher in r²SCAN than in the RPA with G₀W₀'s edge, and 0.40 higher in HSE06 (19 and 14% of G₀W₀'s gap). DD-PBE0's and HISS's differed from the RPA's by 2 and 5% of it (root mean squares), though their gaps are 17% wider. Those tests were made before the hydroxyl was searched at −1. With about twice the starts its energy stayed within 0.05 eV at 17 of 24 sites, fell at six, by up to 0.3 eV (about 25% of r²SCAN's gap), and rose at one, by 0.4. A site then also starts from the whole cell's other minima, which lowered about one in eight, by a median of 0.3 eV and up to 1.2. Others may be missed by as much. In cells eight times as large, 20 forms with two electrons trapped beside one H were relaxed again too. Five of the nine whose filled level lay over r²SCAN's conduction edge or within 0.3 eV of it gave them to the band, but none of 11 deeper ones. With their electrons kept, their levels moved by 0.05 eV (root mean square; 3% of r²SCAN's gap). With the hydroxyl, 13 r²SCAN levels differed in VASP by 0.02 eV (2% of the gap), and 11 lay on average 0.57 eV over the RPA's, HSE06's 0.36 over, DD-PBE0's 0.04 under and HISS's 0.06 over (19, 12, 1 and 2% of G₀W₀'s gap). The correction for images puts its whole charge at the H, which by a model of two point charges lowers its level by about 0.02 eV.", "lab_check": "We found no measured thermodynamic level or formation energy of this defect in an amorphous film, so those and their trends with composition are unchecked. r²SCAN and HSE06 make H a shallow donor in crystalline ZnO, In₂O₃ and β-Ga₂O₃, as H or muonium is observed to be, while DD-PBE0 and HISS put its (+1/−1) level 0.3 eV under β-Ga₂O₃'s conduction edge. In dense amorphous InGaZnO₄ each method makes the lowest H⁺ stabler than the lowest H⁻ up to the conduction edge, in all eight cells, and in HSE06 no neutral atom was stable at any of 58 sites, as measured carriers and muons imply. A hydroxyl beside two trapped electrons, which was searched after that check, is stabler than the cell's lowest H⁺ at the edge in one of them in DD-PBE0 and HISS, and in none in r²SCAN or HSE06. With no bar set, H⁻'s filled level there (at the 50 or so sites where it stood out from the valence band) was on average 27% shallower in HSE06 than a measured state that grows with H but may be OH's, and 3 to 6% deeper in HISS and DD-PBE0. Five of hydrogen's harmonic wavenumbers in crystalline ZnO and In₂O₃ were 5.3% from measured ones in r²SCAN (root mean square, with the stretches' anharmonicity taken out), which just misses our bar of 5%. HSE06's gap of amorphous InGaZnO₄ is 21% under measured ones, and DD-PBE0's and HISS's are 8 to 9% over.", "cell": {"atoms": "In36 Ga18 Zn18 O99", "side_Å": 13.0, "film's_density_g/cm³": 6.1}, "site": "cell 3, site 80, an O that was chosen at random, apart from its cell's others", "cell's_gap_eV": {"r²SCAN": 1.32, "HSE06": 2.39, "DD-PBE0": 3.25, "HISS": 3.36, "HSE06, relaxed": 2.46}, "calculated_static_permittivity_in_the_correction": 13.8, "charges": [{"charge": "+1", "starting_structures": "65, of which 10 went to another place or bonding", "hydrogen_is": "a hydroxyl", "hydrogen": [{"nearest_O_Å": 0.967, "next_O_Å": 2.56, "between_those_O_Å": 3.28, "nearest_O's_metals": "In at 2.17 Å (6 O), In at 2.25 Å (6 O), In at 2.29 Å (6 O)", "Bader_charge_e": 0.59}], "from_the_chosen_site_Å": 3.05, "film's_change": {"furthest_move": "O by 0.17 Å"}, "atoms_within_3.5_Å_xyz": "H 0.00 0.00 0.00; O -0.30 0.74 0.54; O 0.32 -0.24 -2.53; O -2.20 -1.34 0.22; In -2.57 0.69 0.31; In -0.30 2.63 -0.52; In -0.21 0.35 2.76; O -1.90 1.54 -1.64; O 2.85 -0.84 -0.70; O -0.24 -1.77 2.55; O 1.85 0.56 2.56; In 1.58 -1.95 -2.02; O 1.76 2.41 -1.52; Ga -1.93 -2.09 1.89; Ga 1.33 1.24 -2.96; O -2.34 0.25 2.56; O -0.56 -3.06 -1.59; In 3.18 -0.48 1.36", "H's_wavenumbers_cm⁻¹": [3739, 787, 631], "formation_energy_eV": {"r²SCAN": -1.0, "HSE06": -0.81, "DD-PBE0": -0.45, "HISS": -0.47, "HSE06, relaxed": -0.75}, "of_which_the_images'_correction_in_r²SCAN_eV": 0.11, "to_add_for_a_free_energy_eV": {"for its H, against 0.05 bar of H₂": {"100 °C": 0.43}}}, {"charge": "0", "searched_without": "any start from the hydroxyl beside trapped electrons, which with one electron may be a form too, and the lowest", "starting_structures": "2, of which 2 gave electrons to the conduction band", "no_form": "r²SCAN found none here, and the hybrids weren't tried."}, {"charge": "−1", "searched_as": "H⁻ on metal", "starting_structures": "45, of which 5 went to another place or bonding and 14 gave electrons to the conduction band", "hydrogen_is": "H on metal", "hydrogen": [{"nearest_O_Å": 2.519, "its_metals": "In at 1.90 Å (5 O), In at 1.98 Å (4 O)", "Bader_charge_e": -0.41}], "from_the_chosen_site_Å": 2.63, "film's_change": {"furthest_move": "O by 0.76 Å", "move_over_0.5_Å": "1 O", "bonds_broken": "1 In–O"}, "atoms_within_3.5_Å_xyz": "H 0.00 0.00 0.00; In 0.86 -0.01 -1.69; In -0.45 -1.92 0.25; O -1.34 -1.31 -1.68; O 1.53 -1.98 -0.52; O 2.46 1.08 -0.66; O -0.77 0.04 2.66; O 2.04 -0.62 1.88; O -0.89 2.66 0.66; O -2.87 0.44 0.26; O -0.20 1.61 -2.62; Ga -2.50 -0.18 1.97; O -2.20 -1.93 1.28; Ga -3.01 -0.61 -1.27; In 2.69 1.35 1.42", "H's_wavenumbers_cm⁻¹": [1237, 1050, 784], "highest_filled_Kohn–Sham_level_with_over_8%_on_H,_where_near_or_over_the_valence_edge_eV": {"r²SCAN": -1.09, "HSE06": -1.97, "DD-PBE0": -2.8, "HISS": -2.76, "HSE06, relaxed": -2.05}, "formation_energy_eV": {"r²SCAN": 1.3, "HSE06": 1.09, "DD-PBE0": 0.7, "HISS": 0.65, "HSE06, relaxed": 1.09}, "of_which_the_images'_correction_in_r²SCAN_eV": 0.09, "a_lower_form_one_hop_away": {"hop": "H moves among the metals", "barrier_in_r²SCAN_eV": 0.28, "formation_energy_eV": {"r²SCAN": 0.99, "HSE06": 0.78, "DD-PBE0": 0.39, "HISS": 0.33, "HSE06, relaxed": 0.75}}, "to_add_for_a_free_energy_eV": {"for its H, against 0.05 bar of H₂": {"100 °C": 0.31, "250 °C": 0.43}}}, {"charge": "−1", "searched_as": "a hydroxyl beside two trapped electrons", "starting_structures": "100, of which 44 gave electrons to the conduction band, 15 went to another place or bonding and 2 trapped their charge elsewhere in the film", "hydrogen_is": "a hydroxyl", "hydrogen": [{"nearest_O_Å": 1.004, "next_O_Å": 1.61, "between_those_O_Å": 2.58, "nearest_O's_metals": "In at 2.13 Å (6 O), In at 2.18 Å (6 O), In at 2.51 Å (5 O)", "Bader_charge_e": 0.63}], "trapped_electrons": {"of_the_highest_filled_level": "Ga with 3 O has 18% (and gains 0.58 e), In with 5 O has 17% (and gains 0.52 e)", "closest_of_those_metals": "Ga–In at 2.62 Å, against 3.18 in the perfect film"}, "from_the_chosen_site_Å": 2.52, "film's_change": {"furthest_move": "O by 1.86 Å", "move_over_0.5_Å": "2 O and 1 In", "bonds_broken": "2 In–O and 1 Ga–O", "bonds_made": "3 In–O"}, "atoms_within_3.5_Å_xyz": "H 0.00 0.00 0.00; O 0.65 -0.76 -0.11; O -0.81 1.22 0.67; In 0.01 -2.66 0.75; O -0.06 0.16 -2.77; In 1.09 -1.53 -2.05; In -0.58 0.76 2.73; O -2.75 -0.92 0.28; In 2.69 -0.21 1.24; O -0.63 -1.41 2.59; O 1.51 0.88 2.55; In -2.90 1.13 0.32; In -0.66 3.04 -0.35; O -1.04 -2.58 -1.67; O 1.32 2.83 -1.40; Ga 0.92 1.70 -2.85; O -2.29 2.00 -1.63", "H's_wavenumbers_cm⁻¹": [2937, 1102, 965], "trapped_electrons'_Kohn–Sham_level_eV": {"r²SCAN": -0.24, "HSE06": -0.81, "DD-PBE0": -1.58, "HISS": -1.33, "HSE06, relaxed": -0.91}, "formation_energy_eV": {"r²SCAN": 1.07, "HSE06": 0.88, "DD-PBE0": 0.53, "HISS": 0.67, "HSE06, relaxed": 0.89}, "of_which_the_images'_correction_in_r²SCAN_eV": 0.1, "to_add_for_a_free_energy_eV": {"for its H, against 0.05 bar of H₂": {"100 °C": 0.43}}, "relaxed_at_+1,_in_r²SCAN_at_the_lower_cutoff": {"over_the_form_given_at_+1_eV": 0.37, "film's_furthest_atom_from_its_first_place_Å": 1.2}}], "level_(+1/−1)_from_the_conduction_edge_eV": {"r²SCAN": 1.04, "HSE06": 0.85, "DD-PBE0": 0.49, "HISS": 0.56, "HSE06, relaxed": 0.82}, "that_level_with_each_form_at_−1_eV": {"searched as H⁻ on metal": {"r²SCAN": 1.15, "HSE06": 0.95, "DD-PBE0": 0.58, "HISS": 0.56, "HSE06, relaxed": 0.92}, "searched as a hydroxyl beside two trapped electrons": {"r²SCAN": 1.04, "HSE06": 0.85, "DD-PBE0": 0.49, "HISS": 0.57, "HSE06, relaxed": 0.82}}, "that_level_with_the_lower_forms_one_hop_away_eV": {"r²SCAN": 1.0, "HSE06": 0.79, "DD-PBE0": 0.42, "HISS": 0.4, "HSE06, relaxed": 0.75}, "stable_charge_at_the_conduction_edge,_before_any_hop": {"r²SCAN": "+1", "HSE06": "+1", "DD-PBE0": "+1", "HISS": "+1", "HSE06, relaxed": "+1"}, "those_methods_agree_on_it": true, "notes": ["In the second form at −1, in r²SCAN, the highest filled level lies over the conduction edge or within 0.3 eV of it, so in a larger cell the band may take its electrons.", "In the second form at −1, the film doesn't go back once the defect is undone, but in r²SCAN stays 1.30 eV over where it began."], "note_on_the_runs": "A run of rough relaxations has up to four, with the time of all and the steps of the longest.", "run_times": ["rough r²SCAN relaxations of a search, in our DFT code, 34 runs (171 to 172 atoms): 52 to 551 s each on 8 vCPUs (AMD EPYC).", "relaxations with a learned potential, and not DFT, 2 runs (172 atoms): 6 to 8 s each on one shared H100.", "r²SCAN relaxation and single point, in our DFT code, 5 runs (171 to 172 atoms): 187 to 508 s each on 8 vCPUs (AMD EPYC).", "single points in HSE06, DD-PBE0, HISS, with the search for lower states, in our DFT code, 3 runs (171 to 172 atoms): 38 to 49 s each on one H200.", "HSE06 relaxation and single point, in our DFT code, 3 runs (171 to 172 atoms): 21 to 27 s each on one H200.", "r²SCAN force constants by finite differences, in our DFT code, 3 runs (172 atoms): 302 to 467 s each on 8 vCPUs (AMD EPYC).", "the molecule H₂ in each method, in our DFT code (2 atoms): 179 s on 8 vCPUs (AMD EPYC).", "rough r²SCAN relaxations of a search, in our DFT code, 27 runs (171 to 172 atoms): 118 to 2,833 s each on 4 vCPUs (AMD EPYC, Intel Xeon).", "single points in HSE06, DD-PBE0, HISS, with the search for lower states, in our DFT code (172 atoms): 44 s on one H100.", "HSE06 relaxation and single point, in our DFT code (172 atoms): 24 s on one H100.", "single points in r²SCAN, HSE06, DD-PBE0, HISS, with the search for lower states, in our DFT code (171 atoms): 134 s on one H200.", "single points in HSE06, with the search for lower states, in our DFT code (171 atoms): 36 s on one H200."]}